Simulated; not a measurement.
{"fragment": "Rh(CH2CHCH2)3", "formula": "RhC9H15", "face": "MnP-type RhSi(011)", "about": "Part of a network of reactions for the thermal atomic layer deposition of RhSi on itself. The slab was cut from the crystal at rev-vdW-DF2's lattice (a = 5.570, b = 3.107, c = 6.393 Å), and is 7.0 Å thick, with its lowest 50% of atoms held and Si outermost. In rev-vdW-DF2 it had the lowest surface energy of 38 endings of 9 low-index faces that aren't polar, each in its smallest cell, at chemical potentials midway between those of the film's equilibria with its two neighbouring solids. In rev-vdW-DF2's tests of this slab with Cl, CO and an adatom, a finer k-mesh than the energies' moved an energy of adsorption by up to 0.02 eV (1.2%), and more held layers by 0.05 eV (3.8%), where the percentages are of those energies' mean size. The film is taken to be this form of the crystal, though it may grow in another, or be amorphous.", "method": "Plane-wave PAW DFT. rev-vdW-DF2 made the structures and vibrations, from starts that learned potentials proposed, and r²SCAN+rVV10, optB88-vdW and RPBE are single points on those structures. optB88-vdW is close kin to rev-vdW-DF2, so their agreement shows little, and RPBE has no dispersion, so it binds large fragments too weakly. A star marks what is adsorbed. Each fragment is alone in its cell on a clean face, where a film that grows is crowded and rough. Energies are electronic, with no zero-point energy unless they say so. The slab is Rh48Si48, with its lowest 48 atoms held, in a cell of 1.58 nm² by 27.5 Å, with a dipole correction. Its k-mesh is 2×2 shifted for structures and 2×2 shifted for energies, which are extrapolated from a Gaussian smearing of 0.2 eV. Each energy had a search for lower electronic states. rev-vdW-DF2's also tested for a magnet, and the other methods have spin only where it found one. Free molecules and solids were relaxed in rev-vdW-DF2 too, in cells and meshes of their own, and each method has one cutoff for them and the slab. Atoms count as bonded within 1.22 times the sum of their covalent radii plus 0.1 Å, and hollows of different stacking aren't told apart. Wavenumbers are with the slab held still, so by the reduced mass the stretch of a bond to one of its atoms is too low, by up to about half where that atom is much the lighter.", "search": "The learned potential PET-MAD relaxed 112 starts, which were made by bringing the free molecule down onto the face, so a form that lies behind a barrier isn't among them. It then tried 96 changes to the lowest. Another learned potential relaxed 144 more starts. DFT relaxed 4 of the proposed structures. Its metal stayed off the slab. ", "known_errors": ["Against 9 binding energies of H, O and small molecules on Ru, Rh and Ir, derived from measurements, the mean absolute error was 0.33 eV (29% of the mean size) in rev-vdW-DF2, 0.49 (43%) in r²SCAN+rVV10, 0.33 (29%) in optB88-vdW and 0.29 (25%) in RPBE. In rev-vdW-DF2, all of them were too strong. RPBE's error is mostly that of NH₃ and two alkanes, which it binds too weakly or not at all. In rev-vdW-DF2, 7 differences between them of over 0.2 eV (0.61 on average) were 25% off, and 100% had the right sign. So rev-vdW-DF2 missed our pass mark (0.2 eV and 25%, with differences under 50% off and 85% right in sign). Trends between faces are barely tested. No measured case had a halogen, a precursor or a large ligand, or was on Mo or a compound.", "In all 26 whole reactions that were checked against tabulated enthalpies (of metal halides, carbonyls and RuO₄), all four methods put the way from the gaseous precursor to the film too far uphill, by a mean 1.6 to 1.9 eV a molecule (47% to 57% of the mean size). Their spread doesn't show this error, and how it's shared among the steps is unknown.", "A random 75 early fragments were searched again, about three times as hard and from another seed. In rev-vdW-DF2 that found a state over 0.1 eV lower (3% of a mean formation energy) in 6 of them, by at most 0.8 eV. The larger ones among them had had about 50 to 65 starts on PET-MAD, where later ones have 112."], "adsorption_energy_eV": {"reaction": "Rh(CH2CHCH2)3(g) → Rh(CH2CHCH2)3*", "rev-vdW-DF2": -1.28, "r²SCAN+rVV10": -1.51, "optB88-vdW": -1.42, "RPBE": -0.2, "range": "1.31 eV, 119% of their mean size (0.23 eV without RPBE)", "signs": "agree"}, "formation_energy_eV": {"reaction": "Rh(solid) + 9 CH4(g) → Rh(CH2CHCH2)3* + 10.5 H2(g)", "rev-vdW-DF2": 9.16, "r²SCAN+rVV10": 9.97, "optB88-vdW": 8.94, "RPBE": 11.3, "range": "2.36 eV, 24% of their mean size (1.03 eV without RPBE)", "signs": "agree"}, "desorption": {"about": "Whole, by detailed balance with an ideal gas, assuming that every collision sticks with no barrier, on 15 sites a nm². It may react sooner. The adsorbate's atoms vibrate harmonically on a rigid slab, with imaginary modes and those under 50 cm⁻¹ raised to that, which understates the entropy of what is loosely bound.", "°C": [200, 300, 400], "rev-vdW-DF2_zero_point_change_on_adsorbing_eV": -0.02, "free_energy_of_adsorption_at_10_Pa_eV": {"rev-vdW-DF2": [0.1, 0.38, 0.67], "r²SCAN+rVV10": [-0.14, 0.15, 0.43], "optB88-vdW": [-0.05, 0.24, 0.52]}, "log10_rate_constant_per_s": {"rev-vdW-DF2": [4.7, 7.0, 8.6], "r²SCAN+rVV10": [2.3, 5.0, 6.9], "optB88-vdW": [3.2, 5.8, 7.6], "range": [2.4, 2.0, 1.7]}, "unbound_at_this_structure_or_too_weakly_bound_for_a_rate_in": ["RPBE"]}, "in_rev-vdW-DF2": {"bonded": "C to 1 Si (×2)", "bonds_to_the_slab_Å": {"C2–Si(s)": [1.94], "C7–Si(s)": [1.94]}, "own_bonds_Å": {"Rh1–C5": 2.12, "C2–C5": 1.52, "C5–C7": 1.52, "Rh1–C10": 2.23, "Rh1–C13": 2.14, "C10–C13": 1.41, "Rh1–C15": 2.15, "C13–C15": 1.43, "Rh1–C18": 2.15, "Rh1–C21": 2.13, "C18–C21": 1.42, "Rh1–C23": 2.21, "C21–C23": 1.41}, "bader_charge_e": -1.07, "bader_charges_e": {"Rh1": 0.5, "C2": -0.61, "C5": -0.05, "C7": -0.6, "C10": -0.14, "C13": -0.09, "C15": -0.12, "C18": -0.1, "C21": -0.07, "C23": -0.14}, "work_function_eV": {"clean": 4.84, "with_it": 4.43}, "largest_move_of_a_slab_atom_Å": 0.3, "wavenumbers_cm-1": "27 41 48 76 87 114 119 144 164 166 200 228 319 340 364 369 381 401 418 491 512 522 545 616 675 684 711 723 746 753 834 846 866 901 902 904 922 946 976 989 995 1001 1028 1044 1067 1097 1166 1186 1190 1209 1212 1300 1365 1375 1380 1387 1448 1453 1475 1478 2785 2858 2929 2980 2985 2994 3000 3020 3027 3030 3053 3080 3117 3118 3123", "poses_and_their_eV_above_it_on_the_structures_mesh": [["C to 1 Si (×2)", 0.0], ["C to 1 Si (×2)", 0.03]], "structure_Å": "Rh1 0.00 0.00 4.16; C2 -1.60 0.77 2.12; H3 -2.21 1.61 2.49; H4 -1.93 -0.15 2.64; C5 -0.11 1.00 2.30; H6 0.49 0.32 1.66; C7 0.43 2.41 2.13; H8 -0.13 3.17 2.70; H9 1.48 2.46 2.44; C10 -0.27 -2.21 4.20; H11 -1.24 -2.66 3.98; H12 0.16 -2.46 5.17; C13 0.57 -1.80 3.14; H14 0.20 -1.87 2.11; C15 1.74 -1.04 3.42; H16 2.33 -1.24 4.32; H17 2.30 -0.62 2.58; C18 0.79 1.70 5.22; H19 1.27 2.52 4.68; H20 1.39 1.25 6.01; C21 -0.63 1.68 5.31; H22 -1.23 2.41 4.76; C23 -1.26 0.54 5.88; H24 -0.77 0.01 6.70; H25 -2.34 0.43 5.83; Si(s) -1.94 0.44 0.24; Si(s) 0.43 2.92 0.26"}, "run_times": ["a search for a fragment's poses with the learned potential PET-MAD (121 atoms): 982 s on 16 vCPUs (AMD EPYC).", "relaxations with a learned potential, and not DFT (121 atoms): 33 s on one shared H100.", "rev-vdW-DF2 relaxation of a slab, 5 runs (96 to 121 atoms): 34 to 843 s each on 16 vCPUs (AMD EPYC).", "rev-vdW-DF2 single point on a slab, with a search for lower electronic states, 3 runs (96 to 121 atoms): 38 to 483 s each on 16 vCPUs (AMD EPYC).", "r²SCAN+rVV10 single point on a slab, with a search for lower electronic states, 2 runs (96 to 121 atoms): 191 to 1,106 s each on 16 vCPUs (AMD EPYC, Intel Xeon).", "optB88-vdW single point on a slab, with a search for lower electronic states, 2 runs (96 to 121 atoms): 39 to 486 s each on 16 vCPUs (AMD EPYC, Intel Xeon).", "RPBE single point on a slab, with a search for lower electronic states, 2 runs (96 to 121 atoms): 37 s each on 16 vCPUs (AMD EPYC).", "rev-vdW-DF2 force constants of an adsorbate by finite differences in the DFT code, 5 runs (121 atoms): 739 to 3,720 s each on 16 vCPUs (AMD EPYC, Intel Xeon)."]}